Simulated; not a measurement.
{"formula": "Er(SeO3)Cl", "space_group": "Pnma", "property": "lattice thermal conductivity", "of": {"temperature_K": 300}, "method": {"name": "the phonons' Boltzmann equation with three-phonon, four-phonon and isotope scattering, and wave-like tunnelling between branches, on forces from r²SCAN", "program": "Our DFT code, phono3py 4.13 and FourPhonon 1.3, with our own scripts for the force constants", "known_error": "In our test of r²SCAN near 300 K on 44 crystals that are bonded in three dimensions, it lay typically 13% above single crystals' measured values and 50% above polycrystals', and one in ten was off by a factor of 2."}, "notes": ["The conductivity is a mean over directions, for the perfect lattice as it is at 0 K, whether or not that survives to this temperature.", "The force constants were fitted to the forces in 58 randomly displaced supercells, with Born charges found by perturbation theory in our DFT code with r²SCAN.", "The strongest bonds set the cubic forces' share, which says little of a loosely held atom.", "The carriers' medians are weighted by the heat that each mode carries, and that of the free path needn't be the product of the other two. These medians follow whichever modes still carry the heat, so more scattering can raise them.", "The carriers' speed along a direction is only its part that way, and the figures that name no direction are of the mean.", "Branches are counted from the lowest at each wavevector.", "The phonons' mesh has 245 wavevectors, and a listed mode's share of the heat is that of all its equivalent wavevectors together. The modes nearest Γ also stand for the longer waves that the mesh misses, so their shares, and those of the lowest frequencies, depend on the mesh. The four-phonon rates are sampled at random, so the lifetime and share of a mode that is scattered mostly that way can be far off.", "Tunnelling between branches is in the conductivity, and is left out of the shares of the heat and of the medians.", "The 4f levels of Er, which scatter phonons and hold heat in a real crystal, are left out.", "An element's sites are numbered in the order in which the structure lists them.", "Wavevectors q are in the reciprocal axes of the conventional cell.", "Our tests of these vibrations against measurement had no crystal with a partly filled 4f shell in the core.", "The remaining notes are on the crystal's structure and ground state.", "Er is calculated as trivalent, with its 4f electrons held in the core, so their moment and levels are left out. Its PAW file is pslibrary's, regenerated with an added f projector that was set by agreement with VASP.", "The gap in r²SCAN is usually too narrow, but the 4f levels that are left out, above all Pr's and Tb's, can really lie inside a wide gap, and make the real one narrower still."], "structure": {"cell": {"a": 7.248, "b": 6.869, "c": 8.715}, "sites": [["Er", "4c", 0.1014, 0.25, 0.0386], ["Se", "4c", 0.2107, 0.25, 0.6331], ["Cl", "4c", 0.4332, 0.25, 0.1856], ["O", "4c", 0.2501, 0.25, 0.8222], ["O", "8d", 0.1397, 0.572, 0.0693]], "relaxed_in": "r²SCAN", "starting_structure": "a measured one from the Crystallography Open Database"}, "values": {"conductivity_W_per_m_K": 2.3, "conductivity_by_axis_W_per_m_K": {"a": 1.2, "b": 3.7, "c": 2.0}, "isotopically_pure_conductivity_W_per_m_K": 2.3, "conductivity_in_100_nm_grains_W_per_m_K": 1.8, "conductivity_by_axis_within_one_100_nm_grain_W_per_m_K": {"a": 0.95, "b": 3.0, "c": 1.6}, "frequency_below_which_heat_is_carried_in_100_nm_grains_cm-1": {"50%": 48, "90%": 172}, "percent_of_heat_by_the_lowest_three_branches_in_100_nm_grains": 57, "lattice_thermal_diffusivity_mm2_per_s": 1.3, "isochoric_heat_capacity_MJ_per_m3_K": 1.85, "heat_carriers": {"median_free_path_nm": 22, "median_speed_km_per_s": 2.2, "median_lifetime_ps": 6.9, "percent_of_heat_capacity_that_carries_half_the_heat": 1.1}, "heat_carriers_along_the_best_direction": {"median_speed_km_per_s": 2.2, "median_lifetime_ps": 6.6, "percent_of_heat_capacity_that_carries_half_the_heat": 0.69}, "heat_carriers_along_the_worst_direction": {"median_speed_km_per_s": 1.5, "median_lifetime_ps": 9.9, "percent_of_heat_capacity_that_carries_half_the_heat": 0.35}, "frequency_below_which_heat_is_carried_cm-1": {"50%": 45, "90%": 144}, "percent_of_heat_by_frequency_cm-1": {"0 to 50": 64, "50 to 100": 19, "100 to 150": 8, "150 to 200": 3, "200 to 250": 1, "250 to 300": 1, "over 300": 4}, "percent_of_heat_by_branch": {"1": 17, "2": 26, "3": 21, "4": 8, "5": 2, "6": 1, "7 to 72": 24}, "modes_that_carry_the_most_heat": [{"branch": 2, "at": "q = (0, 1/7, 0)", "equivalent_wavevectors": 2, "frequency_cm-1": 15, "speed_km_per_s": 2.1, "lifetime_ps": 120, "percent_of_heat": 3.5}, {"branch": 3, "at": "q = (1/7, 1/7, 0)", "equivalent_wavevectors": 4, "frequency_cm-1": 41, "speed_km_per_s": 5.4, "lifetime_ps": 10, "percent_of_heat": 3.3}, {"branch": 2, "at": "q = (1/7, 0, 1/5)", "equivalent_wavevectors": 4, "frequency_cm-1": 19, "speed_km_per_s": 2.3, "lifetime_ps": 39, "percent_of_heat": 2.5}, {"branch": 3, "at": "q = (0, 1/7, 0)", "equivalent_wavevectors": 2, "frequency_cm-1": 41, "speed_km_per_s": 5.5, "lifetime_ps": 12, "percent_of_heat": 2.4}, {"branch": 2, "at": "q = (2/7, 1/7, 1/5)", "equivalent_wavevectors": 8, "frequency_cm-1": 43, "speed_km_per_s": 4.1, "lifetime_ps": 8.1, "percent_of_heat": 2.4}, {"branch": 2, "at": "q = (1/7, 1/7, 1/5)", "equivalent_wavevectors": 8, "frequency_cm-1": 39, "speed_km_per_s": 3.3, "lifetime_ps": 9.7, "percent_of_heat": 2.1}, {"branch": 2, "at": "q = (1/7, 1/7, 0)", "equivalent_wavevectors": 4, "frequency_cm-1": 23, "speed_km_per_s": 2.4, "lifetime_ps": 30, "percent_of_heat": 1.9}, {"branch": 3, "at": "q = (2/7, 1/7, 2/5)", "equivalent_wavevectors": 8, "frequency_cm-1": 48, "speed_km_per_s": 4.0, "lifetime_ps": 7.1, "percent_of_heat": 1.9}], "heat_capacity_weighted_anharmonic_linewidth_percent_of_frequency": 2.6, "cubic_forces_at_classical_thermal_displacements_percent_of_harmonic": 16, "four_phonon_percent_of_heat_carrying_phonons_scattering": 20, "tunnelling_percent_of_conductivity": 10}, "ground_state": {"method": "r²SCAN", "program": "our DFT code", "energy_above_hull_meV_per_atom": 0, "magnetic_order_without_4f_moments": "none"}, "notes_on_the_results": {"notes": ["The conductivity would be 28% higher without four-phonon scattering, and unchanged in the relaxation-time approximation.", "Our own correction for the longest sound waves, which phono3py's mesh samples poorly, gives 12% of the conductivity.", "The grains' walls are taken to scatter every phonon. The conductivity in grains includes 0.24 W/(m K) of tunnelling, which was calculated again with the walls' scattering added to the modes' widths. The values by axis within one grain include tunnelling.", "Tunnelling isn't calculated again for the mean values without four-phonon scattering and with one isotope of each element, but is held at 0.24 W/(m K).", "By the fitted force constants, the lowest optical mode at Γ is 43 cm⁻¹, moving the atoms mostly along b, with 47% of its kinetic energy on Er, 36% on Se and 13% on O (12% on O2); and the lowest mode of the waves that double the cell, at q = (1/2, 0, 0), is 28 cm⁻¹, moving the atoms mostly along b, with 51% of its kinetic energy on Er, 25% on Se, 14% on O (11% on O2) and 11% on Cl. Under 40 cm⁻¹ the fit can be off by tens of cm⁻¹, and can hide a weak instability. A mode can be low because its atoms are heavy, so these shares needn't show which atom is held most loosely.", "A separate calculation of its harmonic spectrum, by frozen waves, found no imaginary mode at its own wavevectors."]}, "run_times": {"this_property": ["Drawing of randomly displaced supercells: 2 s on 4 vCPUs (AMD EPYC).", "Our DFT code, r²SCAN single point, 62 runs: from 9 s (72 atoms, 4 k-points) to 38 s (120 atoms, 6 k-points) on 16 vCPUs (AMD EPYC), summing to 20 min.", "Our DFT code, r²SCAN DFPT permittivity and Born charges with their ground state (24 atoms, 24 k-points, 96-point k-mesh for the field's response in a reduced basis): 3.2 min on 16 vCPUs (AMD EPYC).", "phono3py and FourPhonon, phonon Boltzmann transport with three-phonon scattering and randomly sampled four-phonon processes, after a fit of force constants to given forces (24 atoms, 245 three-phonon q-points): 5.8 min on 16 vCPUs (AMD EPYC).", "Together these used 7.8 vCPU-hours."]}}